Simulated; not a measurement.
{"formula": "SrCrO4", "space_group": "P2_1/c", "property": "the gap's shift by zero-point motion and by warming, and its slope", "method": {"name": "the gap with temperature, starting from the crystal as relaxed in r²SCAN", "program": "VASP 6.6.1; our DFT code; the learned potential PET-OMAD; the learned potential PET-MAD", "settings": {"functional": "r2SCAN"}, "run_in": "r²SCAN", "in_general": "Second-order perturbation theory (Allen, Heine and Cardona, non-adiabatic) shifts the ground state's band edges by PBEsol's or r²SCAN's harmonic phonons, corrected for long polar waves. Thermal expansion comes from a learned potential, which relaxes the crystal itself, and its effect from the ground state's method. Anharmonicity, spin–orbit coupling and excitons are omitted. PBE's zero-point shifts mostly lie within 25% of measured ones (Miglio and others, 2020), and slopes are usually too gentle. A run that names no functional takes r²SCAN where the tool allows that for the crystal, and otherwise PBEsol. In our tests on 15 crystals, r²SCAN's zero-point shifts were 40% over measured ones at the median. PBEsol's shifts are ABINIT's or Quantum ESPRESSO 7.5's, with our own pseudopotentials. r²SCAN's are VASP's, from displaced supercells. Our scripts join the sums and work out α, the expansion, supercells' force constants and, outside ABINIT, the longest waves."}, "structure": {"cell": {"a": 6.734, "b": 7.392, "c": 8.595, "beta": 126.57}, "sites": [["Sr", "4e", 0.1709, 0.1578, 0.2731], ["Cr", "4e", 0.3119, 0.6652, 0.1971], ["O", "4e", 0.1199, 0.6618, 0.6197], ["O", "4e", 0.2003, 0.5046, 0.2568], ["O", "4e", 0.33, 0.6019, 0.0238], ["O", "4e", 0.4071, 0.2202, 0.1217]], "relaxed_in": "r²SCAN", "starting_structure": "a measured one from the Crystallography Open Database"}, "values": {"zero-point_shift_of_the_gap_with_r²SCAN's_phonons_in_meV": null, "shift_of_the_gap_at_300_K_from_the_static_crystal's_with_r²SCAN's_phonons_in_meV": null, "change_of_the_gap_with_temperature_near_300_K_with_r²SCAN's_phonons_in_meV/K": null, "change_of_the_gap_with_temperature_near_300_K_at_a_fixed_lattice_with_r²SCAN's_phonons_in_meV/K": null, "zero-point_shift_of_the_gap_at_a_fixed_lattice_with_r²SCAN's_phonons_in_meV": null, "shift_of_the_gap_at_300_K_at_a_fixed_lattice_with_r²SCAN's_phonons_in_meV": null, "band_gap_at_300_K_with_r²SCAN's_phonons_in_eV": null, "Fröhlich_coupling_α_of_the_more_strongly_coupled_carrier_with_r²SCAN's_phonons": null}, "notes_on_the_results": {"notes": ["The gap with temperature, by the non-adiabatic theory of Allen, Heine and Cardona in VASP, with r²SCAN's electrons and harmonic phonons in the ground state's own cell: no result. Its electrons didn't reach self-consistency in r²SCAN."]}, "run_times": {"this_calculation": ["Our DFT code, r²SCAN single point (24 atoms, 36 k-points): 16 s on 4 vCPUs (Intel Xeon 6975P-C).", "Our DFT code, r²SCAN single point, 7 runs (24 atoms, 126 k-points): 9 to 16 s each on 16 vCPUs, summing to 82 s.", "Our DFT code, r²SCAN DFPT permittivity and Born charges with their ground state (24 atoms, 36 k-points, further k-points of its own for the field's response): 33 s on 16 vCPUs (Intel Xeon).", "The learned potential PET-OMAD, relaxation, and quasi-harmonic phonons in supercells (24-atom unit cell): 3.4 min on 16 vCPUs (AMD EPYC).", "Our DFT code, r²SCAN single point with band energies, 7 runs (24 atoms, 36 k-points): from 7 s (bands at 53 k-points) to 13 s (bands at 59 k-points) on 16 vCPUs (AMD EPYC), summing to 64 s.", "The learned potential PET-MAD, relaxation, and quasi-harmonic phonons in supercells (24-atom unit cell): 6.0 min on 16 vCPUs (AMD EPYC)."]}}